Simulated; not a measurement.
{"material": "amorphous SiO₂/largely crystalline HfO₂ with an oxide layer of 75% Eu and 25% Rb", "family": "dipole layers between amorphous silica and largely crystalline hafnia", "design": {"dopant": "Rb", "codopant": "Eu", "share": 75}, "added_cations_1e14_per_cm2": {"Eu": 5.44, "Rb": 1.81}, "method": "Learned potentials made this structure. NEP89 quenched the two films, and PET-MAD relaxed them, and then, with every mass set to 25 u, melted the middle of the stack at 5000 K, held it at 3200 K for 4.5 ps, cooled it to 1400 K in 9 ps and then to 100 K, and relaxed it. r²SCAN in VASP at 420 eV (PAW, Γ point, dipole correction) then relaxed it for up to 12 steps, towards 0.12 eV/Å. Atoms tagged 0 stayed where the potentials put them, and those tagged 2 moved as one body. A threshold shift is the vacuum step of a blank, which is the same stack with a layer of HfO₂, less this stack's. The learned potential is poor for open 4f shells, so it melted Y in place of Eu, and only the DFT relaxation tells the two apart. There Eu is trivalent, with its 4f electrons held in the core, so their levels are left out of the gap. Our DFT code has no PAW file of Eu, Gd or Yb with 4f in the core, so VASP calculated these cells. The undoped ones are our DFT code's.", "check_against_measurements": "This method missed its check: for six elements, differences between mean shifts were 0.32 V off, where 0.25 was allowed and predicting no change gives 0.44. That supports a large change's direction, and not its size. The other quantities are unchecked. No measured shift was compared for Eu. No measured shift was compared for Rb.", "limits": "There is no silicon channel, gate metal or fixed charge, and the layer was put at the interface by hand. The potentials have no explicit long-range electrostatics. PET-MAD's energies favour large dipoles more than r²SCAN's do, so it probably exaggerates differences between layers. The slab's free faces can set its gap. The melt's height is fixed by an assumed volume for each oxide, which the added thickness mostly repeats.", "note": "This is one small glass. Its step scatters from glass to glass by 0.6 to 1.2 V, depending on the layer, so only the mean of many is a prediction. A state's shares are of its weight inside VASP's PAW spheres, and another division would give other shares.", "zero_of_the_shifts": "The blank only adds HfO₂ to HfO₂, which should shift nothing, yet its vacuum step lies 0.26 ± 0.05 V from that of the stack with no layer, for an unknown cause. So the zero of these shifts is unsure by about that much, and those from the blank were mostly more negative than the measured ones.", "threshold_shift_of_all_cells_V": {"mean": -0.809, "standard_error": 0.083, "cells": 127, "mean_from_the_stack_with_no_layer": -0.547}, "r2SCAN": {"vacuum_step_hafnia_less_silica_eV": -1.261, "slab_gap_eV": 3.802, "highest_filled_state_shares": {"Si": 0.01, "O": 0.93, "Hf": 0.0, "Rb": 0.0, "Eu": 0.06}, "lowest_empty_state_shares": {"Si": 0.0, "O": 0.19, "Hf": 0.79, "Rb": 0.0, "Eu": 0.03}, "threshold_shift_V": -0.671, "largest_force_left_eV_per_angstrom": 0.084, "dopants": {"Eu": {"effective_coordination_number": 5.3, "oxygen_bond_angstrom": 2.294, "share_of_its_oxygens_on_Si": 0.59, "share_of_its_oxygens_on_Hf": 0.52}, "Rb": {"effective_coordination_number": 5.33, "oxygen_bond_angstrom": 2.874, "share_of_its_oxygens_on_Si": 0.77, "share_of_its_oxygens_on_Hf": 0.31}}, "Si_O_Si_bridges": 38, "oxygens_on_one_Si": 20, "O_O_bonds": 0}, "structure_from_the_learned_potentials": {"cell_angstrom": [10.5, 10.5, 29.0], "elements": "Si O O O O Si Si O O O Si O Si O O Si Si O Si Si O O O O O O O Si O O Si O O O O O O O Si O Si Si O O Si O Si O O O O Si O O O O Si O O O Si O O Si O O Si O O Si Si Si O Hf Hf O O O O O O O O Hf O Hf O O O O O Hf O Hf O Hf O O O O O Hf Hf O O Hf Hf O O O O O Hf Hf O O O O Hf Hf O O O O Hf Hf O O O O Hf Hf O O Hf Hf O Hf Hf O O O Hf O Rb O Eu Eu Eu O Rb O O Eu O O O Eu O O O Eu", "tags": "000001011011011100101010101100101100001101100101011011011110000110100100221222121111112221212121122121112212111222111122122112111222222112212211111111111111111111", "positions_angstrom": [[2.89, 8.423, 5.591], [7.888, 6.806, 5.939], [8.286, 2.009, 6.918], [9.665, 8.575, 5.443], [4.387, 8.602, 5.016], [9.323, 3.157, 16.035], [6.776, 9.222, 8.472], [4.239, 3.564, 9.495], [1.419, 5.201, 13.06], [8.072, 8.752, 7.609], [2.666, 8.414, 11.306], [10.143, 3.413, 12.277], [1.938, 3.24, 6.658], [6.45, 10.376, 12.208], [9.244, 2.102, 17.245], [8.442, 6.896, 9.254], [1.843, 8.073, 8.132], [3.144, 2.26, 6.178], [0.688, 6.717, 13.114], [1.388, 6.0, 6.133], [6.028, 1.91, 10.351], [4.971, 0.527, 5.426], [1.392, 7.72, 12.064], [1.742, 9.541, 5.234], [1.892, 2.217, 12.574], [8.966, 5.626, 8.127], [9.484, 8.045, 9.658], [1.237, 0.084, 16.448], [0.643, 9.047, 7.591], [0.4, 2.81, 6.354], [1.974, 0.906, 11.444], [2.182, 4.626, 5.895], [8.487, 1.131, 11.329], [0.204, 3.988, 15.902], [7.006, 9.18, 5.181], [5.868, 2.868, 5.87], [1.496, 6.551, 7.664], [10.315, 5.756, 5.835], [7.3, 9.329, 13.074], [6.848, 7.616, 9.152], [8.16, 8.385, 6.014], [6.902, 1.35, 11.596], [8.789, 9.688, 13.631], [10.125, 0.452, 5.963], [8.85, 5.644, 6.504], [2.556, 1.624, 10.105], [0.329, 9.528, 6.053], [2.832, 10.028, 11.686], [4.987, 1.571, 7.93], [0.463, 0.383, 11.376], [7.402, 7.937, 12.196], [9.874, 1.693, 6.935], [4.002, 7.619, 11.694], [2.278, 8.265, 9.676], [2.157, 7.042, 5.156], [8.249, 5.931, 10.56], [8.149, 6.447, 12.068], [1.953, 4.119, 10.77], [9.591, 6.537, 12.832], [5.635, 9.435, 7.346], [4.702, 1.822, 6.337], [6.578, 3.609, 8.232], [3.113, 8.473, 7.208], [1.162, 3.785, 12.161], [6.677, 2.399, 12.765], [1.97, 3.516, 8.243], [2.657, 3.175, 9.65], [10.328, 1.296, 8.42], [8.047, 4.34, 6.04], [5.52, 2.635, 9.044], [7.188, 3.207, 6.762], [5.518, 9.542, 5.732], [3.453, 2.087, 22.157], [10.452, 0.617, 23.55], [2.448, 7.982, 15.958], [6.948, 2.087, 22.161], [5.197, 4.574, 23.926], [5.203, 7.016, 23.977], [5.151, 8.001, 20.331], [5.204, 9.824, 23.923], [5.419, 3.246, 15.511], [2.618, 10.046, 15.812], [8.86, 8.275, 20.328], [3.368, 7.778, 19.503], [1.679, 3.181, 20.321], [0.058, 5.756, 16.932], [10.449, 4.615, 21.969], [10.447, 7.338, 22.164], [10.458, 9.866, 21.965], [9.574, 0.233, 19.062], [1.705, 9.821, 23.921], [7.109, 5.979, 16.787], [3.45, 4.616, 21.971], [5.395, 2.725, 17.323], [10.45, 2.09, 22.163], [6.959, 4.076, 19.751], [1.698, 8.641, 20.21], [3.451, 7.336, 22.167], [8.698, 4.574, 23.925], [9.024, 7.016, 16.255], [6.955, 7.334, 22.158], [9.822, 5.497, 20.059], [9.513, 8.935, 15.44], [8.26, 4.382, 16.321], [1.705, 1.763, 23.973], [3.453, 0.617, 23.548], [3.33, 4.04, 19.718], [8.696, 7.019, 23.984], [10.458, 6.958, 18.749], [1.894, 6.204, 16.676], [8.861, 3.56, 20.312], [3.457, 9.861, 21.966], [6.951, 5.868, 23.554], [8.699, 3.204, 22.452], [6.041, 4.707, 18.02], [6.432, 7.648, 17.679], [2.979, 5.918, 19.388], [3.593, 3.127, 17.991], [6.95, 0.619, 23.552], [8.7, 8.454, 22.449], [3.614, 8.376, 17.664], [1.698, 4.571, 23.925], [8.704, 9.827, 23.917], [6.136, 5.952, 15.184], [7.808, 0.644, 17.933], [1.7, 8.452, 22.449], [6.902, 9.857, 19.077], [5.152, 3.471, 20.36], [4.046, 7.789, 14.966], [5.198, 1.768, 23.979], [5.2, 3.207, 22.452], [5.204, 8.452, 22.45], [1.694, 7.013, 23.979], [6.951, 9.864, 21.968], [10.446, 5.867, 23.555], [6.981, 8.026, 19.582], [7.923, 5.928, 19.471], [1.701, 3.205, 22.449], [3.448, 5.866, 23.556], [6.99, 2.386, 18.663], [8.698, 1.767, 23.979], [6.952, 4.612, 21.97], [10.445, 8.954, 19.305], [8.122, 9.734, 16.5], [2.758, 3.624, 15.224], [0.155, 0.195, 15.208], [0.144, 2.216, 19.014], [9.471, 10.306, 9.724], [5.377, 7.106, 13.374], [7.023, 5.55, 12.787], [4.56, 6.268, 9.097], [0.554, 9.112, 17.108], [0.768, 7.521, 14.576], [9.801, 1.384, 13.048], [7.242, 10.348, 9.433], [1.372, 1.194, 17.559], [5.889, 0.773, 16.939], [5.482, 9.216, 16.355], [8.777, 2.505, 14.679], [10.48, 4.477, 18.53], [6.391, 8.859, 14.337], [6.997, 3.839, 14.196]]}, "structure_after_r2SCAN": {"cell_angstrom": [10.5, 10.5, 29.0], "elements": "Si O O O O Si Si O O O Si O Si O O Si Si O Si Si O O O O O O O Si O O Si O O O O O O O Si O Si Si O O Si O Si O O O O Si O O O O Si O O O Si O O Si O O Si O O Si Si Si O Hf Hf O O O O O O O O Hf O Hf O O O O O Hf O Hf O Hf O O O O O Hf Hf O O Hf Hf O O O O O Hf Hf O O O O Hf Hf O O O O Hf Hf O O O O Hf Hf O O Hf Hf O Hf Hf O O O Hf O Rb O Eu Eu Eu O Rb O O Eu O O O Eu O O O Eu", "tags": "000001011011011100101010101100101100001101100101011011011110000110100100221222121111112221212121122121112212111222111122122112111222222112212211111111111111111111", "positions_angstrom": [[2.89, 8.423, 5.591], [7.888, 6.806, 5.939], [8.286, 2.009, 6.918], [9.665, 8.575, 5.443], [4.387, 8.602, 5.016], [9.188, 2.876, 16.145], [6.776, 9.222, 8.472], [4.218, 3.531, 9.524], [1.344, 5.113, 13.06], [8.072, 8.752, 7.609], [2.574, 8.331, 11.315], [10.116, 3.25, 12.374], [1.938, 3.24, 6.658], [6.381, 10.152, 12.064], [9.028, 1.786, 17.312], [8.402, 6.842, 9.257], [1.843, 8.073, 8.132], [3.144, 2.26, 6.178], [0.578, 6.611, 13.094], [1.388, 6.0, 6.133], [6.052, 1.903, 10.34], [4.971, 0.527, 5.426], [1.283, 7.646, 12.064], [1.742, 9.541, 5.234], [1.917, 2.135, 12.585], [8.966, 5.626, 8.127], [9.464, 7.955, 9.685], [1.045, -0.227, 16.544], [0.643, 9.047, 7.591], [0.4, 2.81, 6.354], [1.987, 0.836, 11.457], [2.182, 4.626, 5.895], [8.446, 0.994, 11.388], [0.106, 3.639, 16.05], [7.006, 9.18, 5.181], [5.868, 2.868, 5.87], [1.496, 6.551, 7.664], [10.315, 5.756, 5.835], [7.118, 9.134, 13.057], [6.83, 7.607, 9.134], [8.16, 8.385, 6.014], [6.84, 1.159, 11.552], [8.586, 9.449, 13.701], [10.125, 0.452, 5.963], [8.85, 5.644, 6.504], [2.551, 1.558, 10.105], [0.329, 9.528, 6.053], [2.809, 9.932, 11.714], [4.987, 1.571, 7.93], [0.475, 0.309, 11.382], [7.258, 7.716, 12.231], [9.874, 1.693, 6.935], [3.876, 7.463, 11.65], [2.218, 8.255, 9.683], [2.157, 7.042, 5.156], [8.147, 5.834, 10.52], [8.04, 6.259, 12.056], [1.884, 4.02, 10.785], [9.493, 6.38, 12.788], [5.635, 9.435, 7.346], [4.702, 1.822, 6.337], [6.578, 3.609, 8.232], [3.113, 8.473, 7.208], [1.12, 3.667, 12.187], [6.513, 2.097, 12.8], [1.97, 3.516, 8.243], [2.63, 3.12, 9.654], [10.328, 1.296, 8.42], [8.047, 4.34, 6.04], [5.518, 2.632, 9.048], [7.188, 3.207, 6.762], [5.518, 9.542, 5.732], [3.223, 1.788, 22.17], [10.222, 0.318, 23.563], [2.244, 7.684, 16.0], [6.718, 1.788, 22.175], [4.967, 4.275, 23.94], [4.973, 6.717, 23.991], [4.92, 7.743, 20.365], [4.974, 9.525, 23.936], [5.261, 3.01, 15.548], [2.419, 9.733, 15.882], [8.62, 7.988, 20.356], [3.136, 7.507, 19.564], [1.502, 2.9, 20.376], [-0.19, 5.44, 17.01], [10.219, 4.316, 21.983], [10.217, 7.039, 22.178], [10.228, 9.567, 21.979], [9.286, -0.117, 19.104], [1.475, 9.522, 23.934], [6.947, 5.706, 16.854], [3.22, 4.317, 21.984], [5.181, 2.464, 17.346], [10.22, 1.791, 22.177], [6.733, 3.776, 19.767], [1.44, 8.322, 20.244], [3.221, 7.037, 22.18], [8.468, 4.276, 23.939], [8.856, 6.762, 16.283], [6.725, 7.035, 22.172], [9.568, 5.216, 20.109], [9.313, 8.68, 15.49], [8.211, 4.169, 16.475], [1.475, 1.464, 23.986], [3.223, 0.318, 23.561], [3.12, 3.773, 19.744], [8.466, 6.72, 23.998], [10.186, 6.659, 18.788], [1.615, 5.931, 16.684], [8.614, 3.278, 20.365], [3.227, 9.562, 21.98], [6.721, 5.569, 23.567], [8.469, 2.906, 22.465], [5.86, 4.404, 18.025], [6.247, 7.334, 17.741], [2.775, 5.651, 19.42], [3.385, 2.886, 18.016], [6.72, 0.32, 23.566], [8.47, 8.155, 22.463], [3.371, 8.058, 17.728], [1.468, 4.272, 23.939], [8.474, 9.528, 23.931], [6.045, 5.729, 15.22], [7.567, 0.354, 17.956], [1.47, 8.153, 22.463], [6.613, 9.565, 19.059], [4.928, 3.204, 20.387], [3.829, 7.419, 15.014], [4.968, 1.469, 23.993], [4.97, 2.908, 22.465], [4.974, 8.153, 22.464], [1.464, 6.714, 23.992], [6.721, 9.565, 21.982], [10.216, 5.568, 23.568], [6.746, 7.762, 19.628], [7.684, 5.63, 19.498], [1.471, 2.906, 22.463], [3.218, 5.567, 23.57], [6.769, 2.093, 18.696], [8.468, 1.468, 23.992], [6.722, 4.313, 21.984], [10.209, 8.638, 19.316], [7.88, 9.44, 16.523], [2.628, 3.58, 15.262], [-0.035, -0.066, 15.305], [-0.096, 1.884, 19.16], [9.491, 10.243, 9.715], [5.203, 6.854, 13.358], [6.941, 5.316, 12.755], [4.544, 6.247, 9.029], [0.325, 8.806, 17.166], [0.613, 7.38, 14.566], [9.755, 1.163, 13.142], [7.218, 10.355, 9.431], [1.181, 0.826, 17.71], [5.694, 0.54, 16.941], [5.276, 8.944, 16.395], [8.649, 2.288, 14.76], [10.284, 4.192, 18.638], [6.101, 8.724, 14.264], [6.879, 3.597, 14.204]]}, "run_times": ["melt and quench of 2 cells with the learned potential PET-MAD, 64 runs (162 atoms): 2,958 to 5,435 s each on 4 vCPUs (AMD EPYC, Intel Xeon).", "r²SCAN relaxation in VASP, 127 runs (162 atoms): 1,085 to 6,194 s each on 16 vCPUs (AMD EPYC, Intel Xeon).", "HSE06 single point in VASP, 4 runs (162 atoms): 1,265 to 1,934 s each on 16 vCPUs (AMD EPYC, Intel Xeon)."]}